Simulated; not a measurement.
{"formula": "EuF2", "space_group": "Fm-3m", "property": "relaxed structure and ground state", "method": {"name": "revPBE+D3", "program": "dft", "in_general": "The crystal is relaxed with density functional theory in a plane-wave PAW code, using revPBE+D3, with spin. That is revPBE, a GGA functional, with the D3(BJ) correction for dispersion forces. DFT starts from a learned potential's guess (PET-MAD or PET-OMat) where that lies near the starting structure, and from the starting structure too where the guess goes far. A few collinear magnetic orders are tried wherever a moment survives, and the relaxation keeps the starting symmetry unless such an order lowers it. All this is at 0 K, for perfectly ordered crystals, without zero-point energy, spin–orbit coupling or a Hubbard U.", "caveats": ["The ground state's runs didn't search the filling of the open d or f shell, so a state of lower energy, perhaps with a gap, may have been missed."]}, "notes": ["Eu's 4f electrons are in the valence. Functionals often place such levels poorly, and we haven't tested revPBE+D3 on them."], "caution": "Some of these results are doubtful; see the notes after them.", "values": {"volume_Å3_per_atom": 16.98, "density_g_per_cm3": 6.19, "formation_energy_eV_per_atom": -3.741, "band_gap_eV": 0.0, "magnetic_order": "ferromagnetic", "net_spin_moment_μB_per_formula_unit": 7.0, "largest_atomic_spin_moment_μB": 6.77}, "structure": {"cell": {"a": 5.884}, "sites": [["Eu", "4a", 0, 0, 0], ["F", "8c", 0.25, 0.25, 0.25]], "relaxed_in": "revPBE+D3", "starting_structure": "a measured one from the Crystallography Open Database", "before_relaxation": {"space_group": "Fm-3m", "cell": {"a": 5.796}, "sites": [["Eu", "4a", 0, 0, 0], ["F", "8c", 0.25, 0.25, 0.25]]}}, "measured": ["Measured at an unlisted temperature: a = 5.796 Å (Naturwissenschaften 26, 495, 1938; COD 1010395). Cells that old were often given in kX units, and so may be 0.2% too short. The relaxed volume is 4.6% larger."], "notes_on_the_results": {"notes": ["Relaxed EuF₂: space group Fm-3m, 3 atoms in the primitive cell, 16.98 Å³ per atom, 6.19 g/cm³", "Neighbours: Eu has 8 F at 2.55 Å [EuF₈ cube]. F has 4 Eu at 2.55 Å.", "Formation energy: −3.741 eV per atom, from bcc Eu (space group Im-3m, antiferromagnetic in revPBE+D3) and F₂ molecules.", "Magnetism: undecided, since the lowest states are too close to rank with confidence. One has opposed spins and no net moment, and the results here are for another, which is ferromagnetic, with a net moment of 7.00 μB per formula unit (μ₀M = 1.601 T). The moments within atomic spheres, whose radii are about 0.4 of each atom's shortest bond and so grow with it, are Eu 6.77 μB.", "This is the lowest state found from four collinear starts. On the structure relaxed from parallel spins, rougher runs with fewer k-points give the states these energies in meV per Eu, by the share of Eu–Eu pairs that are opposed: parallel, 0; half at 4.16 Å and all at 5.88 Å, +0.6; 2/3 at 4.16 Å and 1/3 at 5.88 Å, +0.9; 2/3 at 4.16 Å and none at 5.88 Å, +0.9. With the full k-points, and relaxed only where that promised a gain, the best other state lies 0.4 meV per Eu higher.", "Band gap (revPBE+D3): none, as the valence and conduction bands overlap, by at least 0.03 eV. The density of states at the Fermi level, averaged over about 0.1 eV, is 0.06 per eV per atom. Its spin polarisation is 100%, in favour of the majority spin. It is a half-metal: the minority spin has a gap of 7.09 eV, with the Fermi level 6.86 eV above the gap's lower edge."]}, "run_times": {"this_calculation": ["revPBE+D3 single point, 8 runs (spin-polarised): from 1 s (3 atoms, 6×6×6 k-mesh) to 26 s (6 atoms, 2,048 k-points) on 4 vCPUs (Intel Xeon), summing to 48 s.", "revPBE+D3 single point (12 atoms, 1,024 k-points, spin-polarised): 43 s on 16 vCPUs (Intel Xeon).", "revPBE+D3 relaxation, 2 runs (3 atoms, spin-polarised): 9 s (9×9×9 k-mesh, 5 steps) and 20 s (16×16×16 k-mesh, 3 steps) on 4 vCPUs (Intel Xeon).", "revPBE+D3 single point with band energies, 4 runs (3 atoms, 16×16×16 k-mesh, spin-polarised): from 7 s (bands at 145 k-points) to 18 s (bands at 467 k-points) on 4 vCPUs (Intel Xeon), summing to 41 s.", "s-dftd3, D3 dispersion energies at several volumes (3 atoms): 1 s on 4 vCPUs (AMD EPYC).", "Together these used 19 vCPU-minutes."]}}